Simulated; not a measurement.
{"formula": "FeTiO3", "space_group": "R-3", "property": "the elastic constants, and the bulk, shear and Young's moduli, in a hybrid", "method": {"name": "small strains in a hybrid, starting from the crystal as relaxed in PBE0", "program": "dft", "run_in": "PBE0", "as_run": ["The DFT code strained the relaxed crystal in PBE0. Its stresses aren't corrected for its coarse k-mesh, since we make no such correction for a magnetic insulator."], "in_general": "The crystal is strained slightly along each independent direction, in the hybrid that relaxed it and its own magnetic order. Each cell's atoms are relaxed on a coarse k-mesh, and r²SCAN's change of stress on a fine one corrects for that, except in a magnetic or correlated insulator, or where a strain nearly closes r²SCAN's gap. The moduli are Hill's means at 0 K. The DFT code relaxes the crystal and each strained cell's atoms, and gives the stresses. Our own scripts combine them and fit the constants."}, "notes": ["The DFT code strained the relaxed crystal in PBE0. Its stresses aren't corrected for its coarse k-mesh, since we make no such correction for a magnetic insulator."], "structure": {"cell": {"a": 5.077, "c": 14.126}, "sites": [["Fe", "6c", 0, 0, 0.1451], ["Ti", "6c", 0, 0, 0.3539], ["O", "18f", 0.0157, 0.3738, 0.9222]], "relaxed_in": "PBE0", "starting_structure": "a measured one from the Crystallography Open Database"}, "values": {"bulk_modulus_in_GPa": 187, "shear_modulus_in_GPa": 67, "Young's_modulus_in_GPa": 179}, "notes_on_the_results": {"notes": ["Elastic constants in GPa (atoms relaxed under strains of about 1%, x along a and y in the plane of a and b, averaged over magnetic domains): C₁₁ = 324, C₁₂ = 170, C₁₃ = 117, C₃₃ = 256, C₄₄ = 51.2, C₁₄ = 2.4, C₁₅ = 5.9.", "A polycrystal, by Hill's mean: bulk modulus 187 GPa, shear modulus 66.9 GPa, Young's modulus 179 GPa, Poisson's ratio 0.34."]}, "run_times": {"this_calculation": ["PBE0 relaxation in a fixed cell for the elastic constants, 13 runs (10 atoms, 100 k-points, spin-polarised): from 24 min (9 steps) to 59 min (6 steps) on 16 vCPUs, summing to 7.6 h."]}}